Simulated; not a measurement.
{"formula": "NbIr", "space_group": "P4/mmm", "property": "the elastic constants, and the bulk, shear and Young's moduli", "method": {"name": "small strains, starting from the crystal as relaxed in revPBE+D3", "program": "our DFT code", "run_in": "revPBE+D3", "as_run": ["Our DFT code strained the relaxed crystal, in revPBE+D3."], "in_general": "The cell is strained slightly along each independent direction, its atoms are relaxed, and the elastic constants are read from the stresses, in the ground state's own method and magnetic order. The moduli are Hill's means for a dense polycrystal at 0 K. They say how a perfect crystal gives at first, and nothing of when it yields or breaks. Our DFT code, VASP or ABINIT gives the forces and stresses, and our own scripts fit the constants to them. Outside our DFT code they also relax the atoms, and they correct VASP's stress for its cutoff."}, "notes": ["Our DFT code strained the relaxed crystal, in revPBE+D3."], "structure": {"cell": {"a": 2.826, "c": 3.841}, "sites": [["Nb", "1a", 0, 0, 0], ["Ir", "1d", 0.5, 0.5, 0.5]], "relaxed_in": "revPBE+D3", "starting_structure": "a measured one from the Crystallography Open Database"}, "values": {"bulk_modulus_in_GPa": 289, "shear_modulus_in_GPa": 126, "Young's_modulus_in_GPa": 330}, "notes_on_the_results": {"notes": ["Elastic constants in GPa (atoms relaxed under strains of about 2%, x along a and y in the plane of a and b): C₁₁ = 493, C₁₂ = 139, C₁₃ = 213, C₃₃ = 487, C₄₄ = 162, C₆₆ = 57.3.", "A polycrystal, by Hill's mean: bulk modulus 289 GPa, shear modulus 126 GPa, Young's modulus 330 GPa, Poisson's ratio 0.31."]}, "run_times": {"this_calculation": ["Our DFT code, revPBE+D3 relaxation in a fixed cell for the elastic constants, 4 runs (2 atoms, 17,661 k-points, 1 step): 4 to 11 s each on 16 vCPUs (AMD EPYC), summing to 30 s."]}}